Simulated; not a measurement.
{"formula": "Na2Ni2PtO6", "space_group": "C2/m", "property": "band gap", "method": {"name": "HSE06, without phonons or spin–orbit coupling, but for the values that name the coupling", "program": "dft", "known_error": "In our tests on 44 magnetic insulators of 3d metals, HSE06 missed the measured gap, mostly an edge of absorption, by 0.7 eV on average, and was usually too wide."}, "notes": ["HSE06's band edges were sought on its k-mesh, at points where the ground state's bands lie at or near their edges, and where its own levels pointed to a narrower gap. So a place that symmetry doesn't fix is usually taken from those bands, and is only rough.", "HSE06 can hold up moments and open a false gap in a compound that is really a metal, as many with one d electron or a mixed valence are.", "That is with the moments along c, and is only an estimate, since a magnet's band edges may be other states in the two methods.", "Coordinates of k are in the reciprocal axes of the conventional cell.", "The remaining notes are on the crystal's structure and ground state.", "r²SCAN+U can choose the wrong magnetic order, or give one to a crystal that really has none."], "caution": "The crystal's structure or ground state is in some doubt; see the notes after the results.", "values": {"band_gap_eV": 2.06, "gap_type": "indirect", "valence_top_at": "near k = (0.28, 1, −0.09)", "conduction_bottom_at": "near k = (0.19, 1, 0.28)", "least_direct_gap_eV": 2.14, "least_direct_gap_at": "near k = (0.19, 1, 0.28)", "band_gap_with_spin_orbit_eV": 2.02, "sizes_of_the_largest_moments_within_atomic_spheres_μB": {"Ni": 0.91, "O": 0.11}}, "structure": {"cell": {"a": 5.284, "b": 8.735, "c": 5.674, "beta": 109.19}, "sites": [["Na", "4g", 0, 0.1724, 0], ["Ni", "4h", 0, 0.3348, 0.5], ["Pt", "2c", 0, 0, 0.5], ["O", "4i", 0.2724, 0, 0.3219], ["O", "8j", 0.2156, 0.177, 0.6933]], "relaxed_in": "r²SCAN+U (U = 2.4 eV on Ni)", "starting_structure": "a calculated one from the Alexandria database"}, "ground_state": {"method": "r²SCAN+U", "program": "dft", "energy_above_hull_meV_per_atom": 8, "band_gap_eV": 0.58, "band_gap_with_spin_orbit_eV": 0.54, "magnetic_order": "antiferromagnetic"}, "notes_on_the_results": {"notes": ["The gap with spin–orbit coupling is HSE06's, less the 0.04 eV that the coupling takes from the gap in r²SCAN+U on this structure.", "The remaining notes are on the crystal's structure and ground state.", "In rougher runs, whose k-points may differ, another magnetic order lies only 0.1 meV per Ni below the one that is given, and has a gap in r²SCAN+U that is about 0.4 eV narrower."]}, "run_times": {"this_property": ["HSE06 single point with band energies (11 atoms, 63 k-points, bands at 8 k-points, spin-polarised): 75 s on 16 vCPUs (Intel Xeon)."]}}